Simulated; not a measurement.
{"formula": "Sb2Te", "space_group": "P-3m1", "property": "lattice thermal conductivity", "of": {"temperature_K": 600}, "method": {"name": "the phonons' Boltzmann equation with three-phonon, four-phonon and isotope scattering but none by electrons, and wave-like tunnelling between branches, on forces from r²SCAN+rVV10", "program": "The DFT code, phono3py 4.13 and FourPhonon 1.3, with our own scripts for the force constants and the isotopes' scattering", "known_error": "In our test of r²SCAN+rVV10 near 300 K on 14 crystals of layers or chains, and none of molecules, it was typically a factor of 1.4 from the measured value, and mostly too high. None of those was a metal or a magnet, or held hydrogen. Our tests used an earlier version of our scripts."}, "notes": ["The conductivity is a mean over directions, for the perfect lattice as it is at 0 K, whether or not that survives to this temperature.", "The force constants were fitted to the forces in 100 randomly displaced supercells, without the long-range forces of Born charges, which need a gap.", "The strongest bonds set the cubic forces' share, which says little of a loosely held atom.", "The carriers' medians are weighted by the heat that each mode carries, and that of the free path needn't be the product of the other two. These medians follow whichever modes still carry the heat, so more scattering can raise them.", "Branches are counted from the lowest at each wavevector.", "The phonons' mesh has 867 wavevectors, and a listed mode's share of the heat is that of all its equivalent wavevectors together. The modes nearest Γ also stand for the longer waves that the mesh misses, so their shares, and those of the lowest frequencies, depend on the mesh. The four-phonon rates are sampled at random, so the lifetime and share of a mode that is scattered mostly that way can be far off.", "Tunnelling between branches is in the conductivity, and is left out of the shares of the heat and of the medians. Tunnelling isn't calculated again for any figure in grains, with one isotope or without four-phonon scattering.", "The grains' walls are taken to scatter every phonon.", "The heat capacity and the diffusivity too are the vibrations' alone.", "The supercells' electrons are smeared by 0.2 eV, which weakens any anomaly that comes from the Fermi surface.", "Wavevectors q are in the reciprocal axes of the conventional cell.", "The values leave out spin–orbit coupling."], "caution": "Some of these results are doubtful; see the notes after them.", "structure": {"cell": {"a": 4.31, "c": 17.788}, "sites": [["Sb", "2c", 0, 0, 0.3489], ["Sb", "2d", "1/3", "2/3", 0.11], ["Sb", "2d", "1/3", "2/3", 0.4344], ["Te", "1a", 0, 0, 0], ["Te", "2d", "1/3", "2/3", 0.7948]], "relaxed_in": "r²SCAN+rVV10", "starting_structure": "a calculated one from the Materials Project"}, "values": {"conductivity_W_per_m_K": 0.94, "conductivity_by_axis_W_per_m_K": {"a": 1.2, "b": 1.2, "c": null}, "isotopically_pure_conductivity_W_per_m_K": 0.94, "conductivity_in_100_nm_grains_W_per_m_K": 0.87, "lattice_thermal_diffusivity_mm2_per_s": 0.72, "isochoric_heat_capacity_MJ_per_m3_K": 1.3, "heat_carriers": {"median_free_path_nm": 5.2, "median_speed_km_per_s": 1.3, "median_lifetime_ps": 4.1, "percent_of_heat_capacity_that_carries_half_the_heat": 5.6}, "frequency_below_which_heat_is_carried_cm-1": {"50%": 45, "90%": 82}, "percent_of_heat_by_frequency_cm-1": {"0 to 20": 17, "20 to 40": 28, "40 to 60": 28, "60 to 80": 16, "80 to 100": 2, "100 to 120": 2, "120 to 140": 2, "over 140": 5}, "percent_of_heat_by_branch": {"1": 15, "2": 12, "3": 14, "4": 10, "5": 10, "6": 10, "7 to 27": 30}, "modes_that_carry_the_most_heat": [{"branch": 3, "at": "q = (1/17, 0, 0)", "equivalent_wavevectors": 6, "frequency_cm-1": 18, "speed_km_per_s": 3.3, "lifetime_ps": 14, "percent_of_heat": 3.2}, {"branch": 1, "at": "q = (1/17, 0, 0)", "equivalent_wavevectors": 6, "frequency_cm-1": 9, "speed_km_per_s": 2.0, "lifetime_ps": 21, "percent_of_heat": 1.9}, {"branch": 2, "at": "q = (1/17, 0, 0)", "equivalent_wavevectors": 6, "frequency_cm-1": 10, "speed_km_per_s": 2.2, "lifetime_ps": 18, "percent_of_heat": 1.8}, {"branch": 1, "at": "q = (1/17, 0, 1/3)", "equivalent_wavevectors": 6, "frequency_cm-1": 9, "speed_km_per_s": 1.9, "lifetime_ps": 18, "percent_of_heat": 1.4}, {"branch": 5, "at": "q = (0, 1/17, 1/3)", "equivalent_wavevectors": 6, "frequency_cm-1": 28, "speed_km_per_s": 3.0, "lifetime_ps": 6.4, "percent_of_heat": 1.3}, {"branch": 6, "at": "q = (1/17, 1/17, 0)", "equivalent_wavevectors": 6, "frequency_cm-1": 32, "speed_km_per_s": 2.7, "lifetime_ps": 8.3, "percent_of_heat": 1.1}, {"branch": 2, "at": "q = (1/17, 1/17, 1/3)", "equivalent_wavevectors": 12, "frequency_cm-1": 17, "speed_km_per_s": 2.0, "lifetime_ps": 7.2, "percent_of_heat": 1.0}, {"branch": 5, "at": "q = (1/17, 0, 1/3)", "equivalent_wavevectors": 6, "frequency_cm-1": 24, "speed_km_per_s": 2.2, "lifetime_ps": 9.1, "percent_of_heat": 1.0}], "heat_capacity_weighted_anharmonic_linewidth_percent_of_frequency": 4.9, "that_linewidth_without_four_phonon_scattering_percent": 3.0, "cubic_forces_at_classical_thermal_displacements_percent_of_harmonic": 27, "four_phonon_percent_of_heat_carrying_phonons_scattering": 24, "tunnelling_percent_of_conductivity": 18}, "ground_state": {"method": "r²SCAN+rVV10", "program": "dft", "energy_above_hull_meV_per_atom": 5, "magnetic_order": "none"}, "notes_on_the_results": {"notes": ["The isotopes' scattering is by Tamura's formula, with each atom's density of modes from our own sum over 37,037 wavevectors, in place of phono3py's widths.", "The lowest value by direction isn't settled, since much of it is tunnelling between modes, which this method overestimates across weakly bound layers or chains. So only the highest counts as a value.", "In r²SCAN+rVV10 the crystal has no gap, or one of under 0.1 eV. Heat that electrons carry, which is most of a good metal's, is left out, and so is their scattering of phonons. In our test, InAs, InSb and black phosphorus, whose calculated gaps are under 0.1 eV, came within 13% of their measured conductivities. Cu, TiC and θ-TaN came within 15% of the lattice's part in published calculations that have that scattering, but W was 4 times as high. Al was about 2 to 3.5 times as high as published even without it.", "The conductivity would be 36% higher without four-phonon scattering, and 5% lower in the relaxation-time approximation.", "Our own correction for the longest sound waves, which phono3py's mesh samples poorly, gives 5% of the conductivity.", "At 600 K its phonons are strongly damped. Heat then also shifts their frequencies, which is left out, and can change the value by a third or more.", "A separate calculation of its harmonic spectrum, by frozen waves, found no imaginary mode at its own wavevectors.", "The remaining notes are on the crystal's structure and ground state.", "The ground state's bands, in r²SCAN+rVV10, touch or overlap only slightly, and that functional can close a real gap."]}, "run_times": {"this_property": ["Drawing of randomly displaced supercells: 1 s on 4 vCPUs (AMD EPYC).", "r²SCAN+rVV10 single point, 64 runs: from 95 s (36 atoms, 24 k-points) to 8.3 min (45 atoms, 24 k-points) on 16 vCPUs (Intel Xeon), summing to 3.6 h.", "r²SCAN+rVV10 single point, 40 runs: from 3.6 min (27 atoms, 36 k-points) to 31 min (36 atoms, 24 k-points) on 4 vCPUs (Intel Xeon), summing to 8.8 h.", "phono3py and FourPhonon, phonon Boltzmann transport with three-phonon scattering and randomly sampled four-phonon processes, after a fit of force constants to given forces (9 atoms, 867 three-phonon q-points): 2.5 min on 16 vCPUs (Intel Xeon).", "Together these used 94 vCPU-hours."]}}